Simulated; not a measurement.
{"formula": "La2Be2O5", "space_group": "C2/c", "property": "large polarons", "method": {"name": "r²SCAN, by Fröhlich's model and Feynman's solution of it, from the band masses, the Born charges and the vibrations at Γ", "program": "dft", "known_error": "In our tests on six simple semiconductors and halides, the electrons' coupling lay within 20% of the value that follows from measurements in five (listed by Devreese, arXiv:cond-mat/0004497) and was half of it in CuCl (whose measured phonon we took from memory), and holes, edges of d or f bands and compounds of Pb, Bi or Po weren't tested."}, "notes": ["Masses are in electron masses, at the polar phonons' energy from each band edge, and α is the Fröhlich coupling. The model leaves out short-range forces, which can trap a carrier whatever its α.", "Here k is in the reciprocal vectors of the cell that is given.", "The remaining notes are on the crystal's structure and ground state.", "The gap in r²SCAN is typically 20 to 30% too narrow, by our tests."], "caution": "Some of these results are doubtful; see the notes after them.", "values": {"electron_frohlich_coupling": 5.19, "electron_polaron_binding_meV": 308, "electron_polaron_mass_m_e": null, "hole_frohlich_coupling": 4.58, "hole_polaron_binding_meV": 269, "hole_polaron_mass_m_e": null, "mean_longitudinal_polar_phonon_meV": 55}, "structure": {"cell": {"a": 7.533, "b": 7.35, "c": 7.432, "beta": 91.55}, "sites": [["La", "8f", 0.2369, 0.4646, 0.6957], ["Be", "8f", 0.0306, 0.2175, 0.9696], ["O", "4a", 0, 0, 0], ["O", "4c", 0.25, 0.25, 0], ["O", "4e", 0, 0.7492, 0.25], ["O", "8f", 0.0982, 0.3434, 0.4167]], "relaxed_in": "r²SCAN", "starting_structure": "a calculated one from the Materials Project"}, "ground_state": {"method": "r²SCAN", "program": "dft", "energy_above_hull_meV_per_atom": 10, "magnetic_order": "none"}, "notes_on_the_results": {"notes": ["ε∞ is 4.22 and ε₀ is 36.8, and 1/ε∞ − 1/ε₀, as a mean over directions, is 0.208. The longitudinal polar modes that screen most lie between 17 and 111 meV. One mean stands for them only roughly.", "Electrons, at the zone-boundary point k = (0.5, 0.5, 0): the conductivity mass is 2.0, and α uses ⟨√m⟩² = 2.3. Summed over the polar modes, α is 5.19, and with a mean phonon of 55 meV the length √(ħ/2mω) is 5.6 Å. The polaron is bound by 308 meV, and its mass is 14. With the band's anisotropy, the coupling is taken to add to the polaron's mass as α = 6.00 would in a round band. By direction and band, the masses run from about 1.2 to 5.9 or more, so one mass stands for them only roughly. The polaron's mass counts as no value, since at so strong a coupling it rises steeply with any error in α, and the carrier may trap itself. Another valley at Γ, 0.13 eV further from the gap, is left out.", "Holes, at Γ: the conductivity mass is 1.4, and α uses ⟨√m⟩² = 1.8. Summed over the polar modes, α is 4.58, and with a mean phonon of 55 meV the length √(ħ/2mω) is 6.3 Å. The polaron is bound by 269 meV, and its mass is 10. With the band's anisotropy, the coupling is taken to add to the polaron's mass as α = 6.09 would in a round band. By direction and band, the masses run from about 0.63 to 6.1 or more, so one mass stands for them only roughly. The polaron's mass counts as no value, since at so strong a coupling it rises steeply with any error in α, and the carrier may trap itself."]}, "run_times": {"this_property": ["r²SCAN DFPT Γ-point phonons, permittivity and Born charges with their ground state (18 atoms, 45 k-points, further k-points of its own for the field's response): 27 s on 16 vCPUs (AMD EPYC).", "r²SCAN single point with band energies, 2 runs (18 atoms, 45 k-points): 7 s (bands at 105 k-points) and 11 s (bands at 189 k-points) on 16 vCPUs (AMD EPYC).", "r²SCAN single point with band energies, 2 runs (18 atoms, 45 k-points, bands at 5 k-points): 8 to 11 s each on 4 vCPUs (AMD EPYC).", "Together these used 13 vCPU-minutes."]}}